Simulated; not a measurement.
{"material": "amorphous Ba₀.₇Si₀.₃O₀.₉₅N₀.₂₄ on GaN", "family": "amorphous insulators on GaN and silicon carbide", "design": {"channel": "GaN", "host": "Ba", "guest": "Si", "share": 0.3, "nitrogen": 0.2}, "what": "band alignment of amorphous Ba₀.₇Si₀.₃O₀.₉₅N₀.₂₄ on GaN(0001)", "method": "The line-up is the mean of 10 stacks in r²SCAN, and the insulator's edges are the median of 6 vibrating cells in dielectric-dependent PBE0. All were quenched with the learned potential PET-MAD. The channel's edges are HSE06's, with spin–orbit coupling. The code is our DFT code, but for the channel's lattice and spin–orbit shift and the permittivity, which are VASP's. The interfaces are abrupt, with no interlayer. A stack has a gap if r²SCAN gives it over 0.3 eV at its one k-point. The others are averaged in, and the barriers are unsound if they are the majority. The optical permittivity is from r²SCAN in VASP.", "check_against_measurements": {"summary": "Barriers for holes were compared with 18 photoemission values from three groups, mostly of simple oxides on GaN. A change of insulator within one group's values was 0.63 eV off, against 1.03 eV for predicting no change, but among the metal oxides alone it was hardly better than predicting no change. Barriers for electrons failed the same check (1.6 eV off, no better than no change), and oxynitrides, the interface's own dipole and the other properties are unchecked.", "properties": {"barrier for holes": {"bar": "missed, with an error in a change of 0.63 eV, where 0.5 was allowed and predicting no change gives 1.03", "least_change_taken_as_resolved": "0.65 eV"}}, "failed": {"barrier for electrons": "an error in a change of 1.63 eV, against a bar of 0.50 and 1.60 for predicting no change"}}, "known_limit": "Against 12 measured cases on GaN and SiC, ten of this method's conduction edges were within about 0.8 eV, as often high as low. MgO's was about 3 eV too low, and that of an oxide of Al and Ti 1.5 eV too high. So a change in the barrier for electrons between insulators was no better than predicting none.", "caveats": ["By our own rule, a cell is partly crystallised if its cations' strongest Bragg peak is over half a perfect crystal's. Glassy ones have 0.15 to 0.4 of it, and some lie between.", "The hybrid's gaps of these glasses can miss those of real films by about 2 eV either way. Silica's is 9.9 eV against a measured 8.9 (Afanas'ev and Stesmans, 2000), and MgO's barriers on GaN are 2.3 eV for holes and 0.1 for electrons, against a measured 1.2 and 2.8 (Supardan and colleagues, 2019)."], "percent_of_stacks_with_a_gap": 50.0, "channel_gap_ev": 3.154, "values": {"electron_barrier_ev": 0.981, "hole_barrier_ev": -0.221, "insulator_gap_ev": 3.914}, "standard_errors_of_sampling": {"electron_barrier_ev": 0.182, "hole_barrier_ev": 0.172, "insulator_gap_ev": 0.128}, "partly_crystallised_but_counted_with_the_rest": {"stacks": "0 of 10", "cells_of_the_glass": "0 of 6"}, "definitions": "The barrier for holes is the channel's valence edge less the insulator's, and that for electrons is the insulator's conduction edge less the channel's. By our own rule, the glass's valence edge passes over one filled level for every 20 anions, which in oxides usually puts it 0.2 to 0.7 eV under the highest, and with nitrogen can put it further. Its conduction edge passes over up to as many empty levels that are spread over fewer than ten atoms.", "run_times": ["r²SCAN and HSE06 on the channel's crystal in our DFT code (4 atoms): 11 s on 16 vCPUs (Intel Xeon).", "melt, quench and vibrations of the glass with PET-MAD, 6 runs (94 atoms): 1,918 to 2,191 s each on 4 vCPUs (AMD EPYC).", "r²SCAN relaxation of the glass in our DFT code, 6 runs (94 atoms): 501 to 1,686 s each on 16 vCPUs (AMD EPYC, Intel Xeon).", "levels of the glass in our DFT code, once with HSE06 and twice with dielectric-dependent PBE0, 6 runs (94 atoms): 224 to 385 s each on 16 vCPUs (AMD EPYC, Intel Xeon).", "melt and quench of the insulator on the channel with PET-MAD, 10 runs (285 atoms): 849 to 1,461 s each on 16 vCPUs (AMD EPYC, Intel Xeon).", "r²SCAN relaxation of the stack in our DFT code, 10 runs (375 atoms): 665 to 3,105 s each on 16 vCPUs (AMD EPYC, Intel Xeon)."]}